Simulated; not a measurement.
{"property": "adsorption energy", "adsorbate": "SiH3(NSi2H6)", "adsorbate_name": "trisilylamine", "adsorbate_formula": "H9NSi3", "surface": "bare cubic TaN(100), distorted", "series": ["Adsorption of the monoaminosilanes on bare cubic TaN(100), distorted, changing the amino group"], "definition": "The energy of the slab with one adsorbate, less those of the relaxed clean slab and the free adsorbate, so that a negative one means binding. It has no zero-point, thermal or spin–orbit term.", "method": "Plane-wave PAW DFT, with a dipole correction and Gaussian smearing of 0.2 eV, extrapolated to none. r²SCAN+rVV10 relaxed the slabs at a cutoff of 570 eV with a Γ-centred 3×3 mesh. rev-vdW-DF2 and vdW-DF2 each relaxed the lowest structure and its references again, with no search of its own (so a looser form may be lower in it) and with the slab scaled to its own lattice, at 510 eV (570 for vdW-DF2). The free adsorbate is in a box, at Γ with 0.01 eV of smearing, relaxed from a conformer that the learned potential OrbMol chose. The DFT code's cutoffs are the middle of a smooth edge, and its single points have its search for lower electronic states. The slab's runs have no spin.", "slab": "The slab was cut from the bulk crystal, with 3 atomic layers. The lowest is held at the bulk's places. The best arrangements from annealing with the learned potential PET-MAD-S were at most 0.01 eV lower in DFT. Its cell has 48 Ta and 48 N, and one adsorbate on one side, which is 0.65 per nm².", "search": "The learned potential PET-MAD with D3 and another learned potential proposed poses from 240 starts and 48 further moves. DFT took a few steps in 10 trials, and went on to relax 3. The search was for the whole molecule, and didn't look for its reactions, whose products may lie much lower. Starts were put in contact, so a barrier may lie between the gas and a structure here.", "known_errors": "Against 5 measured energies of small molecules on RuO₂, IrO₂ and TiN, r²SCAN+rVV10 failed our check. It missed them by 0.47 eV on average (41% of their mean), mostly binding too strongly. The other methods' errors in the energies were 31% in rev-vdW-DF2, 17% in vdW-DF2 and 36% in RPBE. None of those adsorbates had Si. Against the RPA on its own structures, on Cu, Ru, Mo and TiN, r²SCAN+rVV10 bound molecules more strongly by 0.42 eV on average (44%, in 38 cases), and atoms and radicals by 0.45 eV (12%, in 17). rev-vdW-DF2 did so by 21% and 13%. In 70 random cases, two searches that were at least as thorough as this one differed by over 0.05 eV in five (by up to 1.2 eV, or about 50%), and in a sixth only one of them found a minimum with the molecule whole. So a lower structure is missed in a few per cent or more. In 25 cases, 1.3 to 2 times the area moved the energy by 0.02 eV on average (1%), and 0.19 at most. On ten metallic faces two more held layers moved CO's and O's energies by 0.06 eV on average (2%), and by 0.13 at most. ", "notes": ["Real cubic TaN has vacancies. This perfect, thin slab distorts, which lifts one top N in four and lowers the energy by about 0.17 eV for each top Ta. That pattern is this cell's, not a measured one, and an adsorbate can change it.", "The energies here count from a higher, metastable form."], "adsorption_energy_eV": {"r²SCAN+rVV10": -2.79, "rev-vdW-DF2": -2.11, "vdW-DF2": null}, "why_null": {"vdW-DF2": "It didn't keep this form in that functional. It is split into H8NSi3 (bonded to the surface's N and Ta) and H (bonded to the surface's Ta). Within the adsorbate 1 Si–H bond opened."}, "agreement": "The 2 functionals agree on the sign. They span 0.68 eV, or 24% of r²SCAN+rVV10's value.", "lower_product_from_another_start": {"about": "So in r²SCAN+rVV10 the whole adsorbate is at best metastable. The barrier to this wasn't calculated and may be high, and other products may lie lower.", "binding": "It is split into SiH2 (bonded to the surface's N and Ta), 3 × H (bonded to the surface's Ta) and H4NSi2 (bonded to the surface's N and Ta). Within the adsorbate 3 Si–H and 1 Si–N bonds opened. Within the slab 4 Ta–N bonds opened.", "energy_from_the_same_zero_eV": {"r²SCAN+rVV10": -4.04, "rev-vdW-DF2": -3.31, "vdW-DF2": -2.68}}, "in_r²SCAN+rVV10": {"geometry": {"about": "A bond here is a distance within 0.4 Å of the sum of two covalent radii, or 0.3 Å with H.", "binding": "3 of its H are each bonded to 1 Ta of the surface; its N is bonded to 1 Ta of the surface; 2 of its Si are each bonded to 1 N of the surface. Within the slab 1 Ta–N bond opened.", "bonds_to_the_surface": {"adsorbate H (which had bonds to 1 Si) to surface Ta (which had 5 N among its neighbours)": {"ang": [1.91, 1.97, 1.98], "bond_index_ICOBI": [0.37, 0.3, 0.28]}, "adsorbate N (which had bonds to 3 Si) to surface Ta (which had 5 N among its neighbours)": {"ang": [2.31], "bond_index_ICOBI": [0.38]}, "adsorbate Si (which had bonds to 3 H and 1 N) to surface N (which had bonds to 5 Ta)": {"ang": [1.76, 1.81], "bond_index_ICOBI": [0.73, 0.67]}}, "height_of_its_lowest_Si_over_the_outermost_N_ang": 1.6, "its_most_changed_bonds_free_and_adsorbed_ang": {"Si–H": [[1.484, 1.728], [1.484, 1.691], [1.484, 1.674], [1.484, 1.511]], "Si–N": [[1.733, 1.903], [1.733, 1.777], [1.733, 1.765]]}, "angles_free_and_adsorbed_deg": {"at its bonded N": [[120.0, 120.0, 120.0], [110.1, 121.0, 125.0]]}, "largest_move_in_the_slab_but_for_H_ang": {"N": 0.61}, "shortest_distance_to_its_periodic_images_ang": 6.45}, "parts_of_the_energy_eV": {"straining_the_slab": 0.62, "straining_the_adsorbate": 4.6, "between_its_periodic_images_without_the_slab": 0.0, "joining_the_two_in_those_shapes": -8.01}, "rVV10's_term_within_the_whole_eV": -0.72, "bader_charges_e": {"net_on_the_adsorbate's_atoms": 0.33, "at_its_closest_bonds_before_and_after": {"adsorbate N (which had bonds to 3 Si)": [-2.41, -2.31], "adsorbate H (which had bonds to 1 Si)": [-0.7, -0.63], "surface Ta (which had 5 N among its neighbours)": [1.81, 1.76], "adsorbate Si (which had bonds to 3 H and 1 N)": [2.91, 2.96]}}, "dipole_of_the_free_adsorbate_debye": 0.01, "work_function_clean_and_covered_eV": [3.35, 3.51], "d_band_centre_of_the_clean_site_from_the_fermi_level_eV": {"Ta": 0.54}, "structure": {"about": "In Å, from the slab's nearest atom, with z along the outward normal.", "cell_ang": [[12.409, 0.0, 0.0], [0.0, 12.409, 0.0], [0.0, 0.0, 26.0]], "adsorbate": ["Si -0.19 0.18 1.74", "H 1.09 1.28 1.73", "H -1.34 -1.04 1.70", "H 0.54 -0.57 2.79", "Si -2.92 1.09 2.85", "N -1.38 1.46 2.06", "Si -0.97 3.30 2.26", "H -3.19 -0.36 2.84", "H -2.93 1.56 4.25", "H -4.08 1.76 2.14", "H -1.33 4.91 1.74", "H -2.32 3.47 2.91", "H 0.01 3.58 3.34"], "nearest_atoms_of_the_slab": ["N 0.00 0.00 0.00", "N -0.06 3.27 0.69", "Ta -1.50 4.76 -0.15", "Ta 1.38 1.81 -0.14", "Ta -1.72 -1.56 -0.17", "Ta -1.57 1.79 -0.22", "Ta -4.85 1.77 -0.20", "N 0.01 6.44 -0.06", "N -3.21 3.25 -0.07", "N -3.18 0.19 -0.10", "N 3.06 0.15 -0.06", "N -3.17 6.28 -0.06", "N -3.15 -3.04 0.54", "N 0.04 -2.98 -0.06", "N -6.31 3.22 0.50", "N 3.03 3.21 -0.03", "Ta 1.76 -1.62 -0.21", "Ta 1.38 4.68 -0.21", "N -6.22 0.03 -0.03", "Ta -4.55 -1.55 -0.22", "Ta -1.69 7.99 -0.24", "Ta -4.87 4.65 -0.22", "Ta -3.13 -2.99 -2.29"]}}, "as_the_other_functionals_relaxed_it": {"rev-vdW-DF2": {"lattice_longer_by_percent": 0.4, "binding": "Its N is bonded to 1 Ta of the surface; 3 of its H are each bonded to 1 Ta of the surface; 2 of its Si are each bonded to 1 N of the surface.", "bond_from_its_N_to_Ta_ang": 2.31}}, "orbital_levels_from_the_vacuum_eV": {"about": "An empty level within 1.2 eV of the vacuum is left out.", "r²SCAN+rVV10": {"free_adsorbate": {"highest_filled": -6.68}}}, "runs_below": "They are those on the slab with its adsorbate, and any that ran out of memory. The references' had like inputs, and are left out with their warnings. The first steps were stopped after six on purpose, which the DFT code can call a failure.", "run_times": ["run in the DFT code that needed more memory, 16 runs: 126 to 292 s each on 8 vCPUs (AMD EPYC).", "relaxations with a learned potential, and not DFT (109 atoms): 22 s on one shared H100.", "search for poses with the learned potential PET-MAD-S 1.6.0 and D3 (109 atoms): 1,455 s on 16 vCPUs (AMD EPYC).", "r²SCAN+rVV10 first steps from several poses in the DFT code, 3 runs (109 atoms): 1,105 to 2,254 s each on 16 vCPUs (AMD EPYC).", "r²SCAN+rVV10 relaxation, 3 runs (109 atoms): 498 to 2,118 s each on 16 vCPUs (AMD EPYC).", "r²SCAN+rVV10 single point, 2 runs (109 atoms): 597 to 895 s each on 16 vCPUs (AMD EPYC).", "rev-vdW-DF2 relaxation, 2 runs (109 atoms): 567 to 732 s each on 16 vCPUs (AMD EPYC).", "rev-vdW-DF2 single point, 2 runs (109 atoms): 126 to 140 s each on 16 vCPUs (AMD EPYC).", "vdW-DF2 relaxation, 2 runs (109 atoms): 717 to 815 s each on 16 vCPUs (AMD EPYC).", "vdW-DF2 single point, 2 runs (109 atoms): 191 to 210 s each on 16 vCPUs (AMD EPYC)."]}